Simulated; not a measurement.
{"formula": "TaNbSe4", "space_group": "C2/m", "property": "Bader charges", "method": {"name": "r²SCAN+rVV10, with Bader's analysis of the density", "program": "our DFT code", "known_error": "In our tests on over 100 crystals, our DFT code's and VASP's mean charges of an element differed by 0.01 e in the median, and by about 0.3 e at most, in perchlorates, where our DFT code's match a calculation with all the electrons."}, "notes": ["A Bader charge is not an oxidation state: in a salt it's usually smaller, and in an alloy it also counts how the atoms share the space.", "Our own script averages the atoms' charges, and gives any maximum of the density on a bond between two like atoms of a non-metal or metalloid to those atoms.", "Electrons between the atoms, as in an electride, count as an atom's unless the density has a maximum there.", "The values leave out spin–orbit coupling."], "caution": "The crystal's structure or ground state is in some doubt; see the notes after the results.", "values": {"mean_charges_e": {"Ta": 1.72, "Nb": 1.58, "Se": -0.83}, "mean_basin_volumes_Å3": {"Ta": 13.5, "Nb": 13.4, "Se": 26.4}}, "structure": {"cell": {"a": 13.949, "b": 3.487, "c": 6.042, "beta": 115.66}, "sites": [["Ta", "2a", 0, 0, 0], ["Nb", "2d", 0, 0.5, 0.5], ["Se", "4i", 0.1307, 0, 0.462], ["Se", "4i", 0.3697, 0, 0.0345]], "relaxed_in": "r²SCAN+rVV10", "starting_structure": "a calculated one from the Alexandria database"}, "ground_state": {"method": "r²SCAN+rVV10", "program": "our DFT code", "energy_above_hull_meV_per_atom": 36, "magnetic_order": "none"}, "notes_on_the_results": {"notes": ["The remaining notes are on the crystal's structure and ground state.", "Another structure of this formula, one built by analogy with a form of TaWSe₄, in space group P-6m2, lies 35 meV per atom below the crystal."]}, "run_times": {"this_property": ["Our DFT code, r²SCAN+rVV10 single point with Bader charges (6 atoms, 640 k-points): 9 s on 16 vCPUs (AMD EPYC)."]}}